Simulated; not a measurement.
{"reaction": "TaBr4 → TaBr3 + Br", "what": "Loss of Br from tantalum tetrabromide as a radical, in the gas", "about": "Each species is calculated as one uncharged molecule in vacuum, in its lowest form found, whatever its form in a real solid, liquid or vapour. Molecules are chosen to fill series, and some have never been made.", "series": ["Loss of Br from MBr4 as a radical, in the gas", "Loss of X from TaX4 as a radical, in the gas", "Loss of Br from TaBrₙ as a radical, in the gas"], "method": {"program": "The DFT code, in Gaussian basis sets, with all electrons and scalar relativity (X2C).", "structures": "Shapes, conformers and spins were searched with the learned potential OrbMol-v2. The lowest few of each spin were then relaxed in PBE0-D3(BJ), which also gave the harmonic vibrations. That used x2c-TZVPPall on C and H, and the energies' basis on other atoms.", "energies": "Single points on those structures, each with a search for lower electronic states, in x2c-TZVPPall (quadruple zeta from K on) with added diffuse functions, and with no counterpoise correction. Open shells are unrestricted, and so is a singlet where that lowers it. Each species has the spin that is lowest in ωB97M-V, which is the main method. ωB97M(2) is a double hybrid. Its second-order term can fail badly for a partly filled d shell, above all in the first row.", "CCSD(T)": "On restricted Hartree–Fock orbitals, in x2c-TZVPPall, plus MP2's change on going to x2c-QZVPPall with added diffuse functions. Hf to Hg instead have cc-pwCVTZ-PP and cc-pwCVQZ-PP, with core potentials. The valence is correlated, with any shells just under it, and the rest is frozen. It isn't extrapolated to a complete basis.", "thermal_terms": "An ideal gas at 1 bar, of rigid rotors with PBE0-D3(BJ)'s unscaled harmonic vibrations. The entropy of modes under about 100 cm⁻¹ is damped by Grimme's formula. Only one conformer counts, so entropies and free energies of floppy molecules are rough. All the methods share these terms, and the spin–orbit shift.", "charges_and_bond_orders": "Intrinsic charges and spin populations come from the DFT code's own form of intrinsic atomic orbitals, and bond orders are Wiberg–Mayer indices in similar orbitals.", "spin_orbit_coupling": "Its shift is that of self-consistent two-component PBE0, in a triple-zeta basis with spin–orbit core potentials on heavy atoms. A light degenerate radical has its first-order lowering instead, and a free F, Cl or Br atom has its hydride's shift plus that lowering (an atom's from the DFT code's built-in PBE atom)."}, "check_against_measurements": "On 30 measured transition metals' bond enthalpies (nearly all to F, Cl or methyl, and none of them to Zr or Hf), ωB97M-V is off by a mean of 18 kJ/mol (4.8%), and passes the marks that were set beforehand. Its changes between like molecules are 23% off, and 47 of the 49 clear ones have the right sign. The other methods' mean errors are PBE0-D3(BJ) 3.7%, r²SCAN-D4 6.2%, ωB97M(2) 5.3%, CCSD(T) 3.8% on 25. CCSD(T)'s leaves out 1 case with a free Cu atom or opposed spins, withheld by a rule made after this check showed that such values can be far off.", "check_of_the_search": "Of 139 random reactions that were searched again, with 2.5 times the effort and other random starts, 0 of 263 species and 2 of 32 saddles came out over 4 kJ/mol lower. The largest fall in a barrier was 41 kJ/mol (13%). The reaction enthalpies moved by a mean of 0.1 kJ/mol (0.04%). That leaves out 1 whose repeat hadn't ended.", "doubts": ["Some of these results are doubtful; see the notes after them."], "products_less_reactants": {"enthalpy_at_298_K_kJ_per_mol": {"ωB97M-V": 355.5, "PBE0-D3(BJ)": 368.9, "r²SCAN-D4": 376.5, "ωB97M(2)": 372.5, "CCSD(T)": 367.8}, "agreement": "The 5 values agree on its sign. They span 21 kJ/mol, or 6% of ωB97M-V's.", "its_parts_kJ_per_mol": {"ωB97M-V electronic energy": 376.2, "spin–orbit shift": -19.0, "PBE0-D3(BJ) zero-point energy": -3.0, "heating to 298 K": 1.2}, "PBE0-D3(BJ)_entropy_at_298_K_J_per_mol_K": 148, "ωB97M-V_Gibbs_energy_at_1_bar_kJ_per_mol": {"298 K": 311, "500 K": 280, "700 K": 249}, "D3(BJ)_dispersion's_part_of_PBE0's_value_kJ_per_mol": 10.5}, "the_broken_bond_in_PBE0-D3(BJ)": {"ligand": "Br", "distances_Å": {"Ta–Br": 2.41}, "bond_order": 1.1, "relaxed_force_constant_N_per_m": 237, "ligand's_intrinsic_charge_e": -0.25, "ligand's_Bader_charge_e": -0.5, "electronic_energy_to_part_the_unrelaxed_fragments_kJ_per_mol": 423, "their_relaxation_afterwards_kJ_per_mol": {"the rest": -34, "the ligand": 0}}, "ceilings_on_the_rate": {"method": "A rough ceiling, as no path was searched: the equilibrium constant, times the rate at which the two products would rejoin if every collision of hard spheres 5 Å across did so, and at most kT/h. A barrier to rejoining, a change of spin or the need to line up makes the real rate lower, perhaps by powers of ten. It's the forward rate alone, in the high-pressure limit, so a small molecule at a reactor's pressure can be far slower, and a surface far faster. The rates aren't checked against measurements, and an error of 10 kJ/mol changes one 8-fold at 300 °C. The methods share their entropies, whose error can be tenfold too, and isn't in the spread.", "200 °C": {"log10_of_the_rate_per_s": {"ωB97M-V": -21.7, "PBE0-D3(BJ)": -23.2, "r²SCAN-D4": -24.0, "ωB97M(2)": -23.6, "CCSD(T)": -23.1}, "spread_across_methods_in_powers_of_ten": 2.3, "in_ωB97M-V": {"set_by": "the products' parting", "ΔH_kJ_per_mol": 355, "log10_of_the_prefactor_of_exp(−ΔH/RT)_per_s": 17.5}}, "300 °C": {"log10_of_the_rate_per_s": {"ωB97M-V": -14.9, "PBE0-D3(BJ)": -16.1, "r²SCAN-D4": -16.8, "ωB97M(2)": -16.4, "CCSD(T)": -16.0}, "spread_across_methods_in_powers_of_ten": 1.9, "in_ωB97M-V": {"set_by": "the products' parting", "ΔH_kJ_per_mol": 355, "log10_of_the_prefactor_of_exp(−ΔH/RT)_per_s": 17.4}}, "400 °C": {"log10_of_the_rate_per_s": {"ωB97M-V": -10.1, "PBE0-D3(BJ)": -11.1, "r²SCAN-D4": -11.7, "ωB97M(2)": -11.4, "CCSD(T)": -11.0}, "spread_across_methods_in_powers_of_ten": 1.6, "in_ωB97M-V": {"set_by": "the products' parting", "ΔH_kJ_per_mol": 354, "log10_of_the_prefactor_of_exp(−ΔH/RT)_per_s": 17.4}}}, "species": [{"species": "TaBr4", "name": "tantalum tetrabromide", "formula": "Br4Ta", "spin": "doublet", "⟨S²⟩_in_ωB97M-V": 0.753, "starts_relaxed": {"by the learned potential": 16, "by DFT, until clearly higher": 5}, "in_PBE0-D3(BJ)": {"bonds_to_the_centre": [{"ligand": "Br", "count": 4, "distances_Å": {"Ta–Br": 2.41}, "bond_order": 1.1, "relaxed_force_constant_N_per_m": 237, "ligand's_intrinsic_charge_e": -0.25}], "angles_degrees": {"Br–Ta–Br": [105, 120]}, "centre's_charge_e": {"intrinsic": 0.98, "Bader": 2.02}, "centre's_intrinsic_spin_population": 0.92, "dipole_moment_D": 0.0, "highest_filled_level_eV": -5.66, "orbital_gap_eV": 2.41, "zero_point_energy_kJ_per_mol": 8.4, "entropy_at_298_K_J_per_mol_K": 417, "strongest_harmonic_infrared_bands_[cm⁻¹,km/mol]": [[266, 37], [284, 105]], "atoms_Å": "Ta 0.000 0.000 0.000; Br 2.394 0.099 0.259; Br -0.332 -0.656 -2.295; Br -0.779 2.150 0.761; Br -1.283 -1.593 1.275"}}, {"species": "TaBr3", "name": "tantalum tribromide", "formula": "Br3Ta", "spin": "triplet", "⟨S²⟩_in_ωB97M-V": 2.006, "spins_tried": ["singlet", "triplet"], "electronic_energies_of_other_low_spins_over_this_one_kJ_per_mol": {"broken-symmetry singlet (a mixture of spins, with ⟨S²⟩ = 0.60 in ωB97M-V)": {"ωB97M-V": 0.9, "PBE0-D3(BJ)": 10.9, "r²SCAN-D4": 3.4, "ωB97M(2)": 2.8}}, "starts_relaxed": {"by the learned potential": 34, "by DFT, until clearly higher": 10}, "in_PBE0-D3(BJ)": {"bonds_to_the_centre": [{"ligand": "Br", "count": 2, "distances_Å": {"Ta–Br": 2.42}, "bond_order": 1.07, "relaxed_force_constant_N_per_m": 156, "ligand's_intrinsic_charge_e": -0.29}, {"ligand": "Br", "count": 1, "distances_Å": {"Ta–Br": 2.396}, "bond_order": 1.11, "relaxed_force_constant_N_per_m": 242, "ligand's_intrinsic_charge_e": -0.26}], "angles_degrees": {"Br–Ta–Br": [110, 125]}, "centre's_charge_e": {"intrinsic": 0.85, "Bader": 1.63}, "centre's_intrinsic_spin_population": 2.02, "dipole_moment_D": 1.03, "highest_filled_level_eV": -5.69, "orbital_gap_eV": 2.57, "zero_point_energy_kJ_per_mol": 5.4, "entropy_at_298_K_J_per_mol_K": 390, "strongest_harmonic_infrared_bands_[cm⁻¹,km/mol]": [[246, 93], [295, 49]], "atoms_Å": "Ta 0.000 0.000 0.000; Br -0.643 1.211 -1.993; Br -1.838 -0.013 1.574; Br 2.131 -1.032 0.362"}}, {"species": "Br", "name": "bromine atom", "formula": "Br", "smiles": "[Br]", "spin": "doublet", "⟨S²⟩_in_ωB97M-V": 0.752}], "notes_on_the_results": {"doubts": ["In ωB97M-V the broken-symmetry singlet (a mixture of spins, with ⟨S²⟩ = 0.60 in ωB97M-V) of TaBr3 is only 1 kJ/mol higher, which is too little to be sure of its spin."]}, "run_times": ["search over shapes, conformers and spins, with the learned potential OrbMol-v2, 2 runs (4 to 5 atoms): 17 to 18 s each on 4 vCPUs (AMD EPYC).", "PBE0-D3(BJ) relaxations and vibrations, in the DFT code (5 atoms): 3,845 s on 8 vCPUs (AMD EPYC).", "single points in four functionals, with PBE0's charges and bond orders, in the DFT code (5 atoms): 376 s on 8 vCPUs (AMD EPYC).", "PBE0-D3(BJ) relaxations and vibrations, in the DFT code, 2 runs (1 to 4 atoms): 7 to 4,363 s each on 4 vCPUs (AMD EPYC, Intel Xeon).", "single points in four functionals, with PBE0's charges and bond orders, in the DFT code, 3 runs (1 to 4 atoms): 12 to 444 s each on 4 vCPUs (AMD EPYC, Intel Xeon).", "PBE0 single points without and with spin–orbit coupling, in the DFT code, 3 runs (2 to 5 atoms): 3 to 176 s each on 4 vCPUs (AMD EPYC).", "CCSD(T) in a triple-zeta basis, and MP2 in a quadruple-zeta one, in the DFT code, in which at least one calculation stopped for want of memory (5 atoms): 295 s on 16 vCPUs (Intel Xeon).", "CCSD(T) in a triple-zeta basis, and MP2 in a quadruple-zeta one, in the DFT code (5 atoms): 1,035 s on 32 vCPUs (AMD EPYC).", "CCSD(T) in a triple-zeta basis, and MP2 in a quadruple-zeta one, in the DFT code (4 atoms): 471 s on 16 vCPUs (AMD EPYC).", "CCSD(T) in a triple-zeta basis, and MP2 in a quadruple-zeta one, in the DFT code (1 atoms): 4 s on 4 vCPUs (AMD EPYC).", "PBE0-D3(BJ) single points of the two unrelaxed fragments, in the DFT code (4 atoms): 67 s on 4 vCPUs (AMD EPYC)."]}